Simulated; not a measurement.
{"formula": "ZnScInTe3", "space_group": "Pnma", "property": "electric field gradients and quadrupole couplings", "method": {"name": "r²SCAN+rVV10", "program": "dft", "known_error": "In our tests on 74 crystals, 83 quadrupole couplings of various elements lay typically 10% from the measured ones, and within 25% four times in five, though small ones can be far off."}, "notes": ["The gradients are for atoms at rest. Vzz is the tensor's principal value of largest size. A coupling is the size of eQVzz/h, for the isotope's tabulated quadrupole moment Q (Stone, IAEA, INDC(NDS)-0833, 2021). A site's number counts its element's sites in the structure's order.", "Spin–orbit coupling is left out, which can move the gradients at and beside In and Te. In our tests it moved some heavy elements' by next to nothing, and Bi's in Bi₂Se₃ by over half.", "The remaining notes are on the crystal's structure and ground state.", "Without spin–orbit coupling, a narrow gap in r²SCAN+rVV10 of a compound of Sb, Te, Hg or Tl can be too wide as well as too narrow."], "caution": "Some of these results are doubtful; see the notes after them.", "values": {"sites": {"Zn": {"Vzz_1e21_V_per_m2": 1.51, "asymmetry": 0.99, "isotope": "67Zn", "quadrupole_coupling_size_MHz": 4.45, "highest_NQR_line_MHz": 1.18}, "Sc": {"Vzz_1e21_V_per_m2": 1.65, "asymmetry": 0.51, "isotope": "45Sc", "quadrupole_coupling_size_MHz": 8.75, "highest_NQR_line_MHz": 1.83}, "In": {"Vzz_1e21_V_per_m2": -1.58, "asymmetry": 0.19, "Vzz_axis": "along b", "isotope": "115In", "quadrupole_coupling_size_MHz": 29.5, "highest_NQR_line_MHz": 4.91}, "Te1": {"Vzz_1e21_V_per_m2": 14.5, "asymmetry": 0.09}, "Te2": {"Vzz_1e21_V_per_m2": -12.3, "asymmetry": 0.58}, "Te3": {"Vzz_1e21_V_per_m2": 14.8, "asymmetry": 0.09}}}, "structure": {"cell": {"a": 11.029, "b": 4.194, "c": 14.915}, "sites": [["Zn", "4c", 0.2454, 0.25, 0.2149], ["Sc", "4c", 0.0069, 0.25, 0.749], ["In", "4c", 0.2588, 0.25, 0.5076], ["Te", "4c", 0.0475, 0.25, 0.1173], ["Te", "4c", 0.2562, 0.25, 0.8254], ["Te", "4c", 0.4406, 0.25, 0.1153]], "relaxed_in": "r²SCAN+rVV10", "starting_structure": "a calculated one from the Open Quantum Materials Database"}, "ground_state": {"method": "r²SCAN+rVV10", "program": "dft", "energy_above_hull_meV_per_atom": 40, "magnetic_order": "none"}, "notes_on_the_results": {"notes": ["By Löwdin's projections, In's p orbital along the axis of Vzz holds 0.38 electrons, and the two across it 0.38 each on average. These counts move charge from anions to cations, so they compare only between sites with like neighbours, and to about 0.03 electron. In our tests an imbalance of under 0.2 electron followed the gradient poorly.", "Where the asymmetry is near 1, Vzz's sign and axis say little."]}, "run_times": {"this_property": ["r²SCAN+rVV10 single point with electric field gradients (24 atoms, 60 k-points): 25 s on 16 vCPUs (AMD EPYC).", "r²SCAN+rVV10 single point (24 atoms, 60 k-points): 29 s on 16 vCPUs (AMD EPYC).", "Together these used 14 vCPU-minutes."]}}